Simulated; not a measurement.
{"formula": "Y2CoRhC", "space_group": "P4/mmm", "property": "relaxed structure and formation energy", "method": {"name": "r²SCAN", "program": "dft", "known_error": "On magnetic metals in our tests, it missed measured formation enthalpies by 0.08 eV per atom and volumes by 2% on average. Its competing phases and elements may have used any of our builds. Put on one zero, their energies agreed within 0.13 meV per atom in nine of ten, but about one magnetic run in fifty ended in another state."}, "notes": ["A learned potential took the relaxation's first steps, and DFT finished it. No distortion of lower symmetry was looked for, except any that an order of spins or orbitals brings, so the crystal may be unstable against one.", "The hull is built from a list of measured and predicted phases of these elements, in the same method. Most of those were relaxed by a learned potential and then loosely by DFT, which in a few left the potential's cell as it was.", "In our tests the cohesive energies of 22 transition metals missed by 0.4 eV per atom on average, and a compound carries its elements' errors in proportion.", "The states at the Fermi level are averaged over about 0.1 eV.", "Our list of phases has no other structure of this formula, so none was compared.", "r²SCAN puts the magnetic metals Cr, Fe and Co too low in energy beside many of their compounds, so one that has been made can seem unstable, most of all where that element is among its competing phases. In our tests, the formation energies of CoSb, Co₂P, Zr₂Co, HfCo₂, FeGe, FeSi and Cr₃Si lay about 0.1 to 0.2 eV per atom above measured ones, but those of Pt's alloys with Cr or Fe (CrPt₃, FePt, FePt₃ and Fe₃Pt) lay about as far below.", "r²SCAN can give a metal moments that are too large, or that the real one lacks, and can choose the wrong order."], "structure": {"cell": {"a": 4.933, "c": 3.577}, "sites": [["Y", "2e", 0, 0.5, 0.5], ["Co", "1a", 0, 0, 0], ["Rh", "1c", 0.5, 0.5, 0], ["C", "1b", 0, 0, 0.5]], "relaxed_in": "r²SCAN", "before_relaxation": {"source": "a calculated one from the Alexandria database", "space_group": "P4/mmm", "cell": {"a": 4.966, "c": 3.568}, "sites": [["Y", "2e", 0, 0.5, 0.5], ["Co", "1a", 0, 0, 0], ["Rh", "1c", 0.5, 0.5, 0], ["C", "1b", 0, 0, 0.5]]}}, "values": {"formation_energy_eV_per_atom": -0.474, "energy_above_hull_meV_per_atom": 97, "cohesive_energy_eV_per_atom": 5.68, "band_gap_eV": 0.0, "states_at_fermi_level_per_eV_per_atom": 0.39, "unenhanced_sommerfeld_coefficient_mJ_per_K2_per_mol_of_atoms": 0.92, "density_g_per_cm3": 6.71, "volume_Å3_per_atom": 17.41, "magnetic_order": "antiferromagnetic", "kind_of_order_is_decided_in_this_method": true, "net_moment_μB_per_formula_unit": 0.0, "dimensions_of_bonding": 3, "is_polar": false, "nearest_neighbours_Å": {"Co–C": 1.79, "Y–C": 2.47, "Y–Rh": 3.05}, "neighbours": {"Y": "2 C at 2.47 Å (180° apart), 4 Co at 3.05 Å, 4 Rh at 3.05 Å and 6 Y (4 at 3.49 and 2 at 3.58 Å)", "Co": "2 C at 1.79 Å (180° apart), 8 Y at 3.05 Å and 4 Rh at 3.49 Å", "Rh": "8 Y at 3.05 Å, 4 Co at 3.49 Å and 2 Rh at 3.58 Å", "C": "2 Co at 1.79 Å (180° apart) and 4 Y at 2.47 Å [CCo₂Y₄ octahedron]"}, "shortest_distances_of_other_pairs_Å": {"Co–Co": 3.58}, "lowest_mixture_of_other_formulas": [{"formula": "YCoC", "space_group": "P4_2/mmc", "share_of_atoms": 0.6, "formation_energy_eV_per_atom": -0.37, "structure_is_from": "the Materials Project"}, {"formula": "YRh", "space_group": "Pm-3m", "share_of_atoms": 0.4, "formation_energy_eV_per_atom": -0.874, "structure_is_from": "the Materials Project"}], "energy_above_that_mixture_meV_per_atom": 97}, "notes_on_the_results": {"notes": ["The formation energy is relative to hcp Y (ferromagnetic in r²SCAN, unlike the real metal; the moments lower that metal by about 40 meV per Y atom), ferromagnetic fcc Co (lower in r²SCAN than its usual form), fcc Rh and graphite."]}, "run_times": {"relaxation_and_ground_state": ["The learned potential PET-OMat, first guess at the structure, which DFT may not use (5 atoms): 6 s on 4 vCPUs (Intel Xeon).", "r²SCAN single point, 15 runs: from 9 s (5 atoms, 350 k-points, light settings) to 2.0 min (20 atoms, 96 k-points, spin-polarised, light settings) on 4 vCPUs (Intel Xeon), summing to 9.0 min.", "r²SCAN relaxation (5 atoms, 432 k-points, spin-polarised, 6 steps): 29 s on 4 vCPUs (Intel Xeon).", "r²SCAN relaxation (10 atoms, 490 k-points, spin-polarised, 5 steps): 32 s on 16 vCPUs (Intel Xeon).", "r²SCAN single point (10 atoms, 180 k-points, spin-polarised, light settings): 1.7 min on 4 vCPUs (Intel Xeon).", "r²SCAN single point with band energies (10 atoms, 490 k-points, bands at 144 k-points, spin-polarised): 28 s on 16 vCPUs (Intel Xeon).", "Together these used 61 vCPU-minutes."]}}